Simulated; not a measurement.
{"fragment": "RuCp", "formula": "RuC5H5", "abbreviations": {"Cp": "cyclopentadienyl, C5H5"}, "face": "Ru(10-15)", "about": "Part of a network of reactions for the thermal atomic layer deposition of Ru on itself. The slab was cut from the crystal at rev-vdW-DF2's lattice (a = 2.711, c = 4.276 Å), and is 7.2 Å thick, with its lowest 50% of atoms held. It has narrow (0001) terraces, between steps of both close-packed sorts. In rev-vdW-DF2's tests of this slab with Cl, CO and an adatom, a finer k-mesh than the energies' moved an energy of adsorption by up to 0.01 eV (0.6%), a wider cell (where the site was the same) by 0.01 eV (0.6%), and more held layers by 0.13 eV (7.0%), where the percentages are of those energies' mean size.", "method": "Plane-wave PAW DFT. rev-vdW-DF2 made the structures and vibrations, from starts that learned potentials proposed, and r²SCAN+rVV10, optB88-vdW and RPBE are single points on those structures. optB88-vdW is close kin to rev-vdW-DF2, so their agreement shows little, and RPBE has no dispersion, so it binds large fragments too weakly. A star marks what is adsorbed. Each fragment is alone in its cell on a clean face, where a film that grows is crowded and rough. Energies are electronic, with no zero-point energy unless they say so. The slab is Ru80, with its lowest 40 atoms held, in a cell of 1.35 nm² by 22.5 Å, with a dipole correction. Its k-mesh is 2×2 shifted for structures and 3×3 for energies, which are extrapolated from a Gaussian smearing of 0.2 eV. Each energy had a search for lower electronic states. rev-vdW-DF2's also tested for a magnet, and the other methods have spin only where it found one. Free molecules and solids were relaxed in rev-vdW-DF2 too, in cells and meshes of their own, and each method has one cutoff for them and the slab. Atoms count as bonded within 1.22 times the sum of their covalent radii plus 0.1 Å, and hollows of different stacking aren't told apart. Wavenumbers are with the slab held still, so by the reduced mass the stretch of a bond to one of its atoms is too low, by up to about half where that atom is much the lighter.", "search": "The learned potential PET-MAD relaxed 112 starts, which were made by docking it at random sites. It then tried 96 changes to the lowest. Another learned potential relaxed 144 more starts. DFT relaxed 4 of the proposed structures.", "known_errors": ["Against 9 binding energies of H, O and small molecules on Ru, Rh and Ir, derived from measurements, the mean absolute error was 0.33 eV (29% of the mean size) in rev-vdW-DF2, 0.49 (43%) in r²SCAN+rVV10, 0.33 (29%) in optB88-vdW and 0.29 (25%) in RPBE. In rev-vdW-DF2, all of them were too strong. RPBE's error is mostly that of NH₃ and two alkanes, which it binds too weakly or not at all. In rev-vdW-DF2, 7 differences between them of over 0.2 eV (0.61 on average) were 25% off, and 100% had the right sign. So rev-vdW-DF2 missed our pass mark (0.2 eV and 25%, with differences under 50% off and 85% right in sign). Trends between faces are barely tested. No measured case had a halogen, a precursor or a large ligand, or was on Mo or a compound.", "In all 26 whole reactions that were checked against tabulated enthalpies (of metal halides, carbonyls and RuO₄), all four methods put the way from the gaseous precursor to the film too far uphill, by a mean 1.6 to 1.9 eV a molecule (47% to 57% of the mean size). Their spread doesn't show this error, and how it's shared among the steps is unknown.", "A random 75 early fragments were searched again, about three times as hard and from another seed. In rev-vdW-DF2 that found a state over 0.1 eV lower (3% of a mean formation energy) in 6 of them, by at most 0.8 eV. The larger ones among them had had about 50 to 65 starts on PET-MAD, where later ones have 112."], "first_starts_that_became_something_else_on_PET-MAD": {"RuH(cyclo[CCHCHCHCH])*": 2, "Ru(cyclo[CCHCHCHCH])* + H*": 1}, "formation_energy_eV": {"reaction": "Ru(solid) + 5 CH4(g) → Ru(Cp)* + 7.5 H2(g)", "rev-vdW-DF2": 3.43, "r²SCAN+rVV10": 3.86, "optB88-vdW": 3.49, "RPBE": 5.11, "range": "1.68 eV, 42% of their mean size (0.43 eV without RPBE)", "signs": "agree"}, "in_rev-vdW-DF2": {"bonded": "Ru to 5 Ru; C to 1 Ru (×4)", "bonds_to_the_slab_Å": {"Ru1–Ru(s)": [2.5, 2.5, 2.51, 2.68, 2.68], "C4–Ru(s)": [2.35], "C6–Ru(s)": [2.23], "C8–Ru(s)": [2.24], "C10–Ru(s)": [2.34]}, "own_bonds_Å": {"Ru1–C2": 2.11, "C2–C4": 1.46, "C4–C6": 1.44, "C6–C8": 1.47, "C2–C10": 1.46, "C8–C10": 1.44}, "bader_charge_e": -0.21, "bader_charges_e": {"Ru1": 0.15, "C2": -0.16, "C4": -0.12, "C6": -0.12, "C8": -0.12, "C10": -0.12}, "work_function_eV": {"clean": 4.87, "with_it": 4.34}, "d_band_centre_of_the_bonded_atoms_when_clean_eV": -1.45, "largest_move_of_a_slab_atom_Å": 0.09, "wavenumbers_cm-1": "88 98 110 164 173 186 281 287 381 580 602 726 743 747 763 769 852 859 929 939 990 1020 1031 1222 1265 1284 1339 1353 3048 3093 3101 3110 3115", "poses_and_their_eV_above_it_on_the_structures_mesh": [["Ru to 5 Ru; C to 1 Ru (×4)", 0.0], ["Ru to 5 Ru", 0.43], ["Ru to 5 Ru; C to 1 Ru (×4)", 0.6]], "structure_Å": "Ru1 0.00 0.00 0.52; C2 0.88 0.08 2.44; H3 0.05 -0.03 3.14; C4 1.58 1.35 2.21; H5 1.18 2.31 2.54; C6 2.96 1.08 1.91; H7 3.77 1.78 2.11; C8 3.14 -0.38 1.91; H9 4.10 -0.86 2.09; C10 1.87 -0.98 2.20; H11 1.73 -2.01 2.53; Ru(s) -0.13 1.44 -1.52; Ru(s) 0.18 -1.42 -1.52; Ru(s) -2.20 -0.23 -0.67; Ru(s) 2.08 1.58 -0.08; Ru(s) 2.38 -1.09 -0.08"}, "notes_on_the_results": {"doubts": ["It has a ring that lies on the slab, and holds its Ru by only one carbon, so it's well on the way to splitting."]}, "run_times": ["a search for a fragment's poses with the learned potential PET-MAD (91 atoms): 684 s on 16 vCPUs (AMD EPYC).", "relaxations with a learned potential, and not DFT (91 atoms): 21 s on one shared H100.", "rev-vdW-DF2 relaxation of a slab, 5 runs (80 to 91 atoms): 45 to 813 s each on 16 vCPUs (AMD EPYC, Intel Xeon).", "rev-vdW-DF2 single point on a slab, with a search for lower electronic states, 3 runs (80 to 91 atoms): 29 to 1,602 s each on 16 vCPUs (AMD EPYC, Intel Xeon).", "r²SCAN+rVV10 single point on a slab, with a search for lower electronic states, 2 runs (80 to 91 atoms): 156 to 217 s each on 16 vCPUs (AMD EPYC).", "optB88-vdW single point on a slab, with a search for lower electronic states, 2 runs (80 to 91 atoms): 54 to 79 s each on 16 vCPUs (AMD EPYC).", "RPBE single point on a slab, with a search for lower electronic states, 2 runs (80 to 91 atoms): 37 to 54 s each on 16 vCPUs (AMD EPYC).", "rev-vdW-DF2 force constants of an adsorbate by finite differences in the DFT code, 2 runs (91 atoms): 722 to 994 s each on 16 vCPUs (AMD EPYC, Intel Xeon)."]}